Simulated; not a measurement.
{"formula": "CsU(PO4)2", "space_group": "C2/m", "property": "Bader charges", "method": {"name": "r²SCAN+U (U = 1 eV on uranium), with Bader's analysis of the density", "program": "our DFT code", "known_error": "In our tests on over 100 crystals, our DFT code's and VASP's mean charges of an element differed by 0.01 e in the median, and by about 0.3 e at most, in perchlorates, where our DFT code's match a calculation with all the electrons."}, "notes": ["Sites are numbered by element in the order of the structure's list, and are given only where an element's atoms differ by 0.05 e or more.", "A Bader charge is not an oxidation state: in a salt it's usually smaller, and in an alloy it also counts how the atoms share the space.", "Our own script averages the atoms' charges, and gives any maximum of the density on a bond between two like atoms of a non-metal or metalloid to those atoms.", "The values leave out spin–orbit coupling.", "The remaining notes are on the crystal's structure and ground state.", "The ground state's moments on uranium are the spins alone, without the orbital moments that spin–orbit coupling brings. The real moments on uranium, and their order, may be quite different, or they may vanish.", "In our tests on UO₂, CeO₂ and CeF₃, the gap in r²SCAN+U was about 1 to 3 eV too narrow (against the measured gaps in Chen and Kaltsoyannis, J. Phys. Chem. C 126, 11426, 2022; Lukens et al., Chemical Science, 2023; and Itoh et al., Journal of Luminescence, 2009).", "With spin–orbit coupling a gap in r²SCAN+U is usually too narrow, so it needn't be nearer the real one than the gap without.", "r²SCAN+U can choose the wrong magnetic order, or give one to a crystal that really has none."], "caution": "The crystal's structure or ground state is in some doubt; see the notes after the results.", "structure": {"cell": {"a": 9.048, "b": 5.509, "c": 8.952, "beta": 93.5}, "sites": [["Cs", "2a", 0, 0, 0], ["U", "2c", 0, 0, 0.5], ["P", "4i", 0.3596, 0, 0.703], ["O", "4i", 0.2245, 0, 0.5851], ["O", "4i", 0.319, 0, 0.8605], ["O", "8j", 0.0464, 0.2735, 0.337]], "relaxed_in": "r²SCAN+U (U = 1 eV on uranium)", "starting_structure": "a calculated one from the Open Quantum Materials Database"}, "values": {"mean_charges_e": {"Cs": 0.93, "U": 3.04, "P": 3.87, "O": -1.46}, "charges_of_unlike_sites_e": {"O1": -1.43, "O2": -1.54, "O3": -1.44}, "mean_basin_volumes_Å3": {"Cs": 38.2, "U": 15.6, "P": 3.0, "O": 17.9}}, "ground_state": {"method": "r²SCAN+U", "program": "our DFT code", "energy_above_hull_meV_per_atom": 0, "magnetic_order": "ferromagnetic", "kind_of_order_is_decided_in_this_method": false}, "notes_on_the_results": {"notes": ["The basins leave out 9% of the cell, where the density is under 0.001 electrons per bohr³.", "The remaining notes are on the crystal's structure and ground state.", "The crystal's relaxation moved far from the starting structure.", "The magnetic order is undecided, since the lowest states are too close to rank with confidence.", "The gap depends on the order: in r²SCAN+U and on the same k-points, another state, with opposed spins and no net moment, has a gap that is 0.07 eV wider."]}, "run_times": {"this_property": ["Our DFT code, r²SCAN+U single point with Bader charges (12 atoms, 192 k-points, spin-polarised): 27 s on 16 vCPUs (AMD EPYC)."]}}